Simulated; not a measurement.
{"formula": "LaCuOSe", "space_group": "P4/nmm", "property": "band gap under pressure", "method": {"name": "r²SCAN, from cells of slightly less and more volume with the shape and atoms relaxed, at 0 K", "program": "dft", "known_error": "In our tests of r²SCAN on nine mostly stiff crystals without moments, the gap's dE/d ln V was on average 1.0 eV from the measured one and its dE/dP 7 meV per GPa, though a soft crystal's error per GPa can be many times that."}, "notes": ["The remaining notes are on the crystal's structure and ground state.", "r²SCAN puts Cu's and Ag's filled d levels too high, so such a compound's gap is typically 0.6 to 1.1 eV too narrow, and can close."], "caution": "Some of these results are doubtful; see the notes after them.", "values": {"gap_slope_with_pressure_meV_per_GPa": -9.5, "gap_slope_with_log_volume_eV": 0.76, "least_direct_gap_slope_with_log_volume_eV": 0.76, "hydrostatic_bulk_modulus_GPa": 80.5}, "structure": {"origin_choice": 2, "cell": {"a": 4.057, "c": 8.815}, "sites": [["La", "2c", 0.25, 0.25, 0.3596], ["Cu", "2a", 0.75, 0.25, 0], ["O", "2b", 0.75, 0.25, 0.5], ["Se", "2c", 0.25, 0.25, 0.8331]], "relaxed_in": "r²SCAN", "starting_structure": "a measured one from the Crystallography Open Database"}, "ground_state": {"method": "r²SCAN", "program": "dft", "energy_above_hull_meV_per_atom": 0, "band_gap_eV": 1.84, "magnetic_order": "none"}, "notes_on_the_results": {"notes": ["With 2% less and more volume (steps of 0.02 in ln V), and the shape and atoms relaxed, the pressure changes by +1.68 and −1.54 GPa, which is a bulk modulus of 80.5 GPa. Each 1% of volume changes a by 0.23% and c by 0.53%.", "The r²SCAN gap changes by −19 meV when squeezed and by +12 meV when stretched, so dE/d ln V is 0.76 eV and dE/dP is −9.5 meV per GPa. The two sides differ, so that slope is rough.", "The gap stays direct, so the least direct gap has nearly the same slope.", "A slope of under 1 eV in the volume is within the method's error, so even its sign is unsure."]}, "run_times": {"this_property": ["r²SCAN relaxation in a fixed cell, 5 runs (8 atoms, 294 k-points): from 16 s to 26 s (both of those: 3 steps) on 4 vCPUs (AMD EPYC), summing to 1.8 min.", "r²SCAN single point with band energies, 3 runs (8 atoms, 64 k-points, bands at 24 k-points): 9 to 11 s each on 4 vCPUs (AMD EPYC), summing to 30 s.", "Together these used 9.2 vCPU-minutes."]}}